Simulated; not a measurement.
{"formula": "Sr3Ga3TaSi2O14", "space_group": "P321", "property": "the electronic and static permittivities, Born charges and optical vibrations at Γ", "method": {"name": "the dielectric response, starting from the crystal as relaxed in r²SCAN+D3", "program": "our DFT code", "run_in": "r²SCAN+D3", "as_run": ["Our DFT code calculated the response to a field and the vibrations at Γ by perturbation theory in r²SCAN+D3, for the relaxed crystal."], "by_quantity": ["birefringence: r²SCAN+D3, of the electrons alone, at long wavelengths; in size", "refractive index: r²SCAN+D3, of the electrons alone, at long wavelengths"], "in_general": "Perturbation theory gives the electronic permittivity and, except in most magnets, the Born charges. Where it can't take the ground state's functional, another stands in. Harmonic vibrations give the ions' part. Against measurements, r²SCAN's electronic permittivity was typically 5% off (HSE06's 2%), at worst 31% high or 66% low, and the top frequency 3%. Across 120 crystals, r²SCAN's static permittivity was typically 4% off below 20, and 21% above. Our DFT code gives the electrons' response and force constants. A repeat uses VASP. Our own scripts take slopes where runs give only forces or Berry phases, impose symmetry and sum rules, find the modes, and apply Gonze and Lee's formulas."}, "notes": ["Our DFT code calculated the response to a field and the vibrations at Γ by perturbation theory in r²SCAN+D3, for the relaxed crystal."], "structure": {"cell": {"a": 8.271, "c": 5.066}, "sites": [["Sr", "3e", 0.4292, 0, 0], ["Ga", "3f", 0.7465, 0, 0.5], ["Ta", "1a", 0, 0, 0], ["Si", "2d", "1/3", "2/3", 0.5364], ["O", "2d", "1/3", "2/3", 0.2215], ["O", "6g", 0.0937, 0.2222, 0.2315], ["O", "6g", 0.167, 0.6935, 0.6704]], "relaxed_in": "r²SCAN+D3", "starting_structure": "a measured one from the Crystallography Open Database"}, "values": {"electronic_permittivity": 3.23, "static_permittivity": 13.7, "refractive_index": 1.798, "birefringence": 0.06, "lowest_optical_vibration_at_Γ_in_cm⁻¹": 65, "highest_vibration_at_Γ_without_the_longitudinal_shift_in_cm⁻¹": 1004, "highest_vibration_at_Γ_with_the_longitudinal_shift_in_cm⁻¹": 1039}, "notes_on_the_results": {"notes": ["Electronic permittivity ε∞, with the ions held: 3.16 in the plane of a and b and 3.38 along c, with a mean of 3.23. Well below the gap and above the vibrations, the mean gives a refractive index of 1.798, and the birefringence is 0.060, with the higher index for a field along c.", "Born charges in e, as means over directions, with their range over an element's sites: Sr +2.52, Ga +2.97, Ta +5.92, Si +3.12, O −2.20 to −1.83.", "Static permittivity, with the ions free and the cell held: 11.3 in the plane of a and b and 18.5 along c, with a mean of 13.7. Of the 10.4 that the ions add to the mean, 2.43 comes from the vibration at 65 cm⁻¹ (kinetic energy 70% O and 21% Sr) and 2.04 from that at 186 cm⁻¹ (56% O, 24% Ga and 14% Sr). The polar vibrations' mean frequency, weighted by what each adds and taken over inverse squares, is 110 cm⁻¹.", "Optical vibrations at Γ, without the longitudinal shift, run from 65 to 1004 cm⁻¹, and number 66. The lowest one's kinetic energy is 70% O and 21% Sr, and the highest one's 57% O and 43% Si. With the field that a long polar wave brings, the highest frequency in any direction is 1039 cm⁻¹."]}, "run_times": {"this_calculation": ["Our DFT code, r²SCAN+D3 DFPT Γ-point phonons, permittivity and Born charges with their ground state (23 atoms, 36 k-points, 36-point k-mesh for the density and further k-points of its own for the field's response): 40 s on 16 vCPUs (AMD EPYC)."]}}